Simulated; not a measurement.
{"formula": "Li2MgCoCl6", "space_group": "R3", "property": "band gap", "method": {"name": "HSE06, without phonons or spin–orbit coupling", "program": "dft", "known_error": "In our tests on 44 magnetic insulators of 3d metals, HSE06 missed the measured gap, mostly an edge of absorption, by 0.7 eV on average, and was usually too wide."}, "notes": ["Whether the gap is direct is judged in the zone of the magnetic cell, which is twice as large as the crystal's primitive cell and folds its bands.", "Excitations within a partly filled d shell can absorb light far below this gap.", "The remaining notes are on the crystal's structure and ground state.", "r²SCAN+U can choose the wrong magnetic order, or give one to a crystal that really has none."], "caution": "The crystal's structure or ground state is in some doubt; see the notes after the results.", "values": {"band_gap_eV": 4.42, "gap_type": "indirect", "least_direct_gap_eV": 4.45, "sizes_of_the_largest_moments_within_atomic_spheres_μB": {"Co": 2.7}}, "structure": {"cell": {"a": 6.279, "c": 17.099}, "sites": [["Li", "3a", 0, 0, 0], ["Li", "3a", 0, 0, 0.5002], ["Mg", "3a", 0, 0, 0.1941], ["Co", "3a", 0, 0, 0.6942], ["Cl", "9b", 0.0235, 0.3436, 0.7673], ["Cl", "9b", 0.0262, 0.6766, 0.2691]], "relaxed_in": "r²SCAN+U (U = 2.3 eV on Co)", "starting_structure": "a calculated one from the Alexandria database"}, "ground_state": {"method": "r²SCAN+U", "program": "dft", "energy_above_hull_meV_per_atom": 35, "band_gap_eV": 3.34, "magnetic_order": "antiferromagnetic", "kind_of_order_is_decided_in_this_method": false}, "notes_on_the_results": {"notes": ["The remaining notes are on the crystal's structure and ground state.", "The magnetic order is undecided, since the lowest states are too close to rank with confidence."]}, "run_times": {"this_property": ["HSE06 single point with band energies (20 atoms, 16 k-points, bands at 3 k-points, spin-polarised): 34 s on 16 vCPUs (AMD EPYC)."]}}